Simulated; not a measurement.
{"formula": "C22H18N4O2S2", "space_group": "P-1", "property": "refractive index and optical absorption", "method": {"name": "r²SCAN+rVV10 by independent particles, moved to HSE06's gap, without excitons, local fields, phonons or spin–orbit coupling", "program": "dft", "known_error": "In our tests on three crystals of molecules or rare-gas atoms the refractive index was 6 to 9% too high, partly because their relaxed cells are denser than the measured ones."}, "notes": ["Local fields, which are strong in a molecule or a molecular ion, would lower the index most along its bonds, and can halve the birefringence, though they hardly changed a carbonate's.", "The onsets rest on HSE06's gap, which is too narrow in such crystals, and leave out excitons, which lower a real edge and so take back much of that error, or reverse it. In our two tests, that gap lay 0.3 and 0.4 eV above the measured edge of absorption.", "Coordinates of k are in the reciprocal axes of the conventional cell.", "The remaining notes are on the crystal's structure and ground state.", "In a crystal of molecules, the gap in r²SCAN+rVV10 was typically 35 to 45% narrower than by G₀W₀ in our tests."], "values": {"refractive_index_at_long_wavelengths": 1.9, "electronic_permittivity": 3.59, "refractive_index_at_589_nm": 1.98, "refractive_index_at_589_nm_by_polarisation": {"at 46° from a": 1.65, "at 33° from b": 2.07, "at 43° from c": 2.19}, "birefringence_at_long_wavelengths": 0.438, "birefringence_at_589_nm": 0.533, "abbe_number": 11, "onset_of_direct_absorption_at_1_per_μm_eV": 2.84, "onset_above_band_gap_eV": 0.07, "onset_of_direct_absorption_at_10_per_μm_eV": 3.78, "direct_absorption_at_589_nm_per_μm": 0, "efficiency_of_an_ideal_solar_cell_0.5_μm_thick_by_direct_absorption_percent": 6.3}, "structure": {"cell": {"a": 5.467, "b": 7.943, "c": 11.272, "alpha": 77.95, "beta": 90, "gamma": 92.02}, "sites": [["C", "2i", 0.0069, 0.2978, 0.4075], ["C", "2i", 0.0118, 0.3302, 0.9861], ["C", "2i", 0.087, 0.1501, 0.6503], ["C", "2i", 0.1171, 0.7512, 0.383], ["C", "2i", 0.1574, 0.6771, 0.5045], ["C", "2i", 0.1666, 0.6257, 0.9398], ["C", "2i", 0.1808, 0.4554, 0.9263], ["C", "2i", 0.2125, 0.201, 0.4402], ["C", "2i", 0.251, 0.1273, 0.5615], ["C", "2i", 0.3746, 0.4178, 0.844], ["C", "2i", 0.3813, 0.8201, 0.1998], ["H", "2i", 0.0144, 0.1986, 0.9737], ["H", "2i", 0.0275, 0.6468, 0.6871], ["H", "2i", 0.1163, 0.0908, 0.7444], ["H", "2i", 0.297, 0.7226, 0.8924], ["H", "2i", 0.3168, 0.6006, 0.5298], ["H", "2i", 0.3399, 0.1831, 0.3708], ["H", "2i", 0.3481, 0.591, 0.3116], ["H", "2i", 0.41, 0.0508, 0.5881], ["H", "2i", 0.3959, 0.1686, 0.9452], ["O", "2i", 0.458, 0.5307, 0.7609], ["N", "2i", 0.2828, 0.7132, 0.2965], ["N", "2i", 0.4525, 0.2514, 0.8671], ["S", "2i", 0.3269, 0.0303, 0.1555]], "relaxed_in": "r²SCAN+rVV10", "starting_structure": "a measured one from the Crystallography Open Database"}, "ground_state": {"method": "r²SCAN+rVV10", "program": "dft", "energy_above_hull_meV_per_atom": 194, "magnetic_order": "none"}, "notes_on_the_results": {"notes": ["Every transition is moved up by 0.75 eV, which makes the least direct gap 2.78 eV, as in HSE06. That is also its band gap, to within 0.02 eV.", "The transition across r²SCAN+rVV10's least direct gap, at the zone-boundary point k = (−0.5, 0.5, 0.5), is forbidden or nearly so: its Kane energy 2|p|²/m is under 0.01 eV. The first transition at that point whose mean Kane energy is 1 eV or more lies 1.66 eV higher.", "Some polarisation reaches 1 per μm at 2.82 eV, and at 3.80 eV all of them do, a spread of 0.98 eV. The first polarisation lies at 42° from c and the last at 42° from a, 90° apart.", "Up to 10 eV, the mean ε₂, smoothed by 0.1 eV, has 5 peaks, of which the lowest in energy and the most prominent are 0.63 at 3.1 eV, 2.5 at 4.0 eV, 4.0 at 4.8 eV and 4.1 at 6.3 eV.", "Sunlight (AM1.5G) offers 3.4 mA/cm² above the band gap of 2.77 eV, of which a film 500 nm thick on a mirror, with no reflection at its front, absorbs 2.8. With only the radiative loss of a perfect absorber with that gap, a film's efficiency would be 6.3%.", "The remaining notes are on the crystal's structure and ground state.", "Its volume ends 6% smaller than in the measured structure from which it began. The calculation leaves out thermal and zero-point expansion."]}, "run_times": {"this_property": ["HSE06 single point with band energies (48 atoms, 24 k-points, bands at 4 k-points): 28 s on 32 vCPUs (AMD EPYC).", "r²SCAN+rVV10 single point with independent-particle optics (48 atoms, 36 k-points, 18-point k-mesh for the optics, 191 bands, k·p interpolation between the k-points): 37 s on 16 vCPUs (AMD EPYC).", "r²SCAN+rVV10 single point with independent-particle optics (48 atoms, 36 k-points, 1 k-point for the optics, 63 empty bands): 26 s on 16 vCPUs (Intel Xeon).", "Together these used 32 vCPU-minutes."]}}